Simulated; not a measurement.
{"formula": "Sr2B2S5", "space_group": "P1", "property": "second-order optical susceptibility", "method": {"name": "r²SCAN perturbation theory to third order, for the electrons at low frequency with the ions held, on the structure from r²SCAN+rVV10", "program": "The DFT code, with our own scripts for the figures over directions", "known_error": "In our tests on 17 crystals with gaps over 1.5 eV in r²SCAN, a main entry was typically 15% from the one measured with infrared light and at worst 3 times it, in NaNO₂, and small entries were far rougher."}, "notes": ["The response has local fields but no excitons, and keeps r²SCAN's own gap, which is about 3.0 eV on its k-mesh, though a mesh can miss the band edges.", "d is half of χ⁽²⁾, in Voigt's notation with x along a and y in the plane of a and b. Symmetry, and Kleinman's at low frequency, gives the entries that aren't listed, and all change sign in the inverted crystal.", "A powder's d is Kurtz and Perry's root mean square over orientations, which ignores phase matching. The largest d is a size, without its sign.", "Miller's ratio is the powder's d over the cube of the mean linear susceptibility.", "The remaining notes are on the crystal's structure and ground state.", "The gap in r²SCAN+rVV10 is typically 20 to 30% too narrow, by our tests."], "structure": {"cell": {"a": 5.571, "b": 6.089, "c": 7.949, "alpha": 100.59, "beta": 106.74, "gamma": 113.4}, "sites": [["Sr", "1a", 0, 0, 0], ["Sr", "1a", 0.3558, 0.8007, 0.4307], ["B", "1a", 0.2128, 0.2669, 0.5973], ["B", "1a", 0.2888, 0.6614, 0.9748], ["S", "1a", -0.0006, 0.9701, 0.6177], ["S", "1a", -0.029, 0.4783, 0.0048], ["S", "1a", 0.3414, 0.2895, 0.4144], ["S", "1a", 0.3698, 0.5913, 0.7661], ["S", "1a", 0.5559, 0.971, 0.1396]], "relaxed_in": "r²SCAN+rVV10", "starting_structure": "a calculated one from the Alexandria database"}, "values": {"powder_d_pm_per_V": 7.02, "largest_d_with_pump_and_harmonic_polarised_alike_pm_per_V": 13.6, "light_polarised_for_that_d": "at θ = 31° from z and φ = −155° from x", "d_pm_per_V": {"d13": 7.03, "d23": 6.49, "d33": -4.5, "d32": 3.67, "d12": -3.42, "d22": -3.25, "d16": -1.82, "d31": -1.74, "d14": -0.92, "d11": -0.86}, "refractive_indices_for_light_polarised": {"at θ = 59° from z and φ = −25° from x": 1.799, "at θ = 88° from z and φ = 66° from x": 2.02, "at θ = 31° from z and φ = 160° from x": 2.123}, "miller_ratio_pm_per_V": 0.276}, "ground_state": {"method": "r²SCAN+rVV10", "program": "dft", "energy_above_hull_meV_per_atom": 80, "magnetic_order": "none"}, "run_times": {"this_property": ["r²SCAN DFPT Raman tensors and χ⁽²⁾ with their ground state (9 atoms, 48 k-points, further k-points of its own for the field's response): 4.0 min on 16 vCPUs (Intel Xeon)."]}}